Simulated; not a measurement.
{"formula": "Sr2FeCrAsO3", "space_group": "P4/nmm", "property": "magnetocrystalline anisotropy and orbital moments", "method": {"name": "r²SCAN with spin–orbit coupling, by second variation with a local stand-in for r²SCAN's exchange–correlation kernel in the spins' response", "program": "dft", "known_error": "Our tests hardly cover such a crystal, and so don't give its error."}, "notes": ["These values belong to the calculated collinear order, which may well not be the real one, and another order would have others.", "The finest k-mesh has 288 points, with 260 empty bands and a smearing of 0.05 eV.", "The remaining notes are on the crystal's structure and ground state.", "In square sheets of Fe in tetrahedra, r²SCAN gives moments that are too large, and often a gap. Real crystals with such sheets are mostly metals, with smaller moments or, as in FeSe and LiFeAs, no magnetic order.", "r²SCAN can choose the wrong magnetic order, or give one to a crystal that really has none."], "caution": "Some of these results are doubtful; see the notes after them.", "structure": {"origin_choice": 2, "cell": {"a": 3.931, "c": 15.805}, "sites": [["Sr", "2c", 0.25, 0.25, 0.1967], ["Sr", "2c", 0.25, 0.25, 0.415], ["Fe", "2a", 0.75, 0.25, 0], ["Cr", "2c", 0.25, 0.25, 0.6885], ["As", "2c", 0.25, 0.25, 0.9088], ["O", "2c", 0.25, 0.25, 0.5695], ["O", "4f", 0.75, 0.25, 0.2967]], "relaxed_in": "r²SCAN", "starting_structure": "a calculated one from the Materials Project"}, "values": {"anisotropy_constant_MJ_per_m3": null}, "ground_state": {"method": "r²SCAN", "program": "dft", "energy_above_hull_meV_per_atom": 0, "magnetic_order": "antiferromagnetic"}, "notes_on_the_results": {"notes": ["None of the figures below is given as a value, since r²SCAN gives its sheets of Fe a gap and moments that are probably false, and with those it orders FeTe at ten times its measured temperature.", "These values may be far off, even in sign, since it is an insulator whose Cr has three d electrons, but doesn't lie in an octahedron of anions.", "Spin–orbit coupling is added to the collinear state by second variation. In r²SCAN the spin moments within atomic spheres are Fe ±2.87, Cr ±2.24 μB. The magnetic atoms are taken to be those of Fe and Cr. Without spin–orbit coupling, and on a rough k-mesh, the gap is about 0.4 eV.", "The easiest direction comes out as [1 −1 0]. Spins along [1 1 −0.04] cost 0.0154 meV per magnetic atom more, and along [0.31 0.31 1], the hardest, 0.0553. The barrier between the first two is K = 0.040 MJ/m³. K is less than semilocal functionals usually miss by in an insulator, so which direction is easier isn't settled. The order has less symmetry than the crystal, and these directions are for one of its domains.", "In meV per magnetic atom, the energy along [1 1 −0.04] less that along [1 −1 0] is made of −0.057 from spin–orbit coupling in second variation and +0.072 from the dipolar fields of every atom's moment, an anion's too (without a sample's shape). Half the change in each element's spin–orbit energy is Sr +0.001, Fe −0.074, Cr +0.005, As +0.013, O +0.000. That splits what two elements cause together equally between them, and would add up to the first part if second order were exact.", "Orbital moments within atomic spheres, in second variation, with the spins along [1 −1 0] and then along [1 1 −0.04], and positive where parallel to the atom's spin: Fe 0.059 and 0.062; Cr −0.027 and −0.026 μB.", "The DFT code's own check of how the spins respond is poor here, so second variation may be far off a self-consistent result.", "In the calculated order, spins are opposed in half of the Fe–Fe pairs at 2.78 Å and in all of the Cr–Cr pairs at 3.93 Å. The real crystal's pattern can be another.", "The remaining notes are on the crystal's structure and ground state.", "In its magnetic order, a distortion strains the crystal by up to 0.5%, which is averaged out in the structure that is given."]}, "run_times": {"this_property": ["r²SCAN single point with force-theorem magnetic anisotropy, 2 runs (32 atoms, 36 k-points, spin-polarised): 3.0 min and 12 min (288-point k-mesh for the non-self-consistent bands) on 16 vCPUs.", "pymatgen, Ewald sums of magnetic dipoles: 1 s on 4 vCPUs (AMD EPYC).", "Together these used 3.9 vCPU-hours."]}}